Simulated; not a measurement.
{"material": "amorphous Al₀.₉Nb₀.₁O₁.₆ on monolayer MoS₂", "family": "amorphous insulators on monolayer channels", "design": {"channel": "MoS2", "host": "Al", "guest": "Nb", "share": 0.1, "nitrogen": 0}, "what": "one cell of amorphous Al₀.₉Nb₀.₁O₁.₆", "formula": "Al41Nb5O74", "method": "Quenched from the melt with the learned potential PET-MAD, which also gave the vibrations, and relaxed with its cell in r²SCAN (our DFT code). The gap with vibrations is from one snapshot, so its difference from the gap at rest is noisy. A gap is at Γ. It passes over one filled level for every 20 anions, and up to as many empty ones that are spread over fewer than ten atoms. The number of empty levels that are passed over is 4 in r²SCAN, 4 in HSE06, and in dielectric-dependent PBE0 4 at rest and 3 in the snapshot. So those four gaps may not all end on the same level. With 3 empty levels passed over in each, and the same filled ones, the gaps would be 4.07, 5.27, 7.00 and 7.07 eV. Our DFT code is version 0.2.0, and VASP is version 6.6.1, in our patched build r10. PET-MAD gives forces in two ways, as the gradient of its energy and by a quicker direct prediction, which needn't agree with it. This cell was quenched with the gradient, and the glasses in the method's own check against measurements with the direct forces. The optical permittivity is from r²SCAN in VASP.", "check_against_measurements": {"summary": "This method failed its check, against 20 barriers for holes by photoemission on MoS₂ and WS₂ of one or more layers. A change of insulator was 1.31 eV off (root mean square), where 0.5 was allowed and predicting no change gives 1.28. The values were 1.0 eV off, and the worst, one each of TiO₂ and ZnO, 2.5 eV. Three changes of channel on silica were 0.95 eV off, against 0.57. Six conduction edges by internal photoemission were from 0.4 eV too low to 1.4 eV too high. These figures are from before hydrogen was tethered to the anions in the melt. The channel's gap, which the barrier for electrons subtracts, is unchecked, as are the density, the permittivity and the bonds.", "properties": {}}, "caveats": ["By our own rule, a cell is partly crystallised if its cations' strongest Bragg peak is over half a perfect crystal's. Glassy ones have 0.15 to 0.4 of it, and some lie between.", "The hybrid's gaps of these glasses can miss those of real films by about 2 eV either way. Silica's is 9.9 eV against a measured 8.9 (Afanas'ev and Stesmans, 2000)."], "quench_ps": 14.1, "partly_crystallised": false, "density_g_cm3": 3.203, "optical_permittivity_zz": 2.908, "gap_ev": {"r2scan": 4.281, "hse06": 5.464, "dielectric_dependent_pbe0": 7.187, "dielectric_dependent_pbe0_with_vibrations": 7.068}, "cations": {"Al": {"anions_around": 4.366, "median_bond_angstrom": 1.803}, "Nb": {"anions_around": 5.4, "median_bond_angstrom": 1.956}}, "largest_force_left_ev_angstrom": 0.05, "structure_from_learned_potential": {"lattice_angstrom": [[11.286, 0.0, 0.0], [0.0, 11.286, 0.0], [0.0, 0.0, 11.286]], "sites_fractional": [["O", 0.5175, 0.102, 0.8291], ["Al", 0.4628, 0.7191, 0.6677], ["O", 0.1415, 0.3177, 0.328], ["O", 0.5178, 0.3259, 0.7135], ["Al", 0.0426, 0.1383, 0.9948], ["O", 0.2086, 0.4881, 0.7795], ["Al", 0.4318, 0.245, 0.8349], ["O", 0.915, 0.1461, 0.9057], ["O", 0.7651, 0.8396, 0.3907], ["Al", 0.9086, 0.2252, 0.7616], ["O", 0.0845, 0.452, 0.1278], ["O", 0.5247, 0.8956, 0.9766], ["O", 0.6801, 0.3943, 0.5498], ["Nb", 0.6065, 0.1451, 0.3941], ["O", 0.2298, 0.1172, 0.1848], ["O", 0.297, 0.8611, 0.936], ["O", 0.7899, 0.8462, 0.0487], ["O", 0.2799, 0.5805, 0.0195], ["Al", 0.7495, 0.4329, 0.9586], ["Al", 0.8186, 0.8601, 0.8934], ["O", 0.0458, 0.3162, 0.7644], ["O", 0.6673, 0.0688, 0.0246], ["O", 0.9984, 0.1183, 0.3615], ["O", 0.7103, 0.4722, 0.808], ["O", 0.0966, 0.4971, 0.5709], ["Al", 0.435, 0.8182, 0.8795], ["Al", 0.8269, 0.3332, 0.5077], ["O", 0.8918, 0.5852, 0.2041], ["Al", 0.4053, 0.9459, 0.477], ["Al", 0.6044, 0.3492, 0.1712], ["O", 0.9847, 0.7286, 0.4274], ["Al", 0.5073, 0.0575, 0.9951], ["O", 0.5367, 0.0005, 0.4036], ["Al", 0.3682, 0.4483, 0.0412], ["Al", 0.8251, 0.4725, 0.2855], ["O", 0.4952, 0.8634, 0.7429], ["O", 0.8885, 0.4567, 0.4261], ["Al", 0.2018, 0.3263, 0.8309], ["O", 0.849, 0.3511, 0.6689], ["Al", 0.3007, 0.6825, 0.1503], ["O", 0.2966, 0.3532, 0.1439], ["O", 0.319, 0.5634, 0.2618], ["O", 0.3452, 0.6135, 0.6012], ["Al", 0.7303, 0.6158, 0.7408], ["O", 0.7094, 0.6346, 0.4325], ["Al", 0.2828, 0.2158, 0.0697], ["O", 0.0131, 0.1963, 0.1387], ["Al", 0.3162, 0.9878, 0.2271], ["O", 0.2923, 0.2132, 0.7609], ["Al", 0.7502, 0.1203, 0.9047], ["Al", 0.2041, 0.442, 0.2434], ["O", 0.973, 0.8571, 0.8603], ["O", 0.3257, 0.8353, 0.1825], ["O", 0.4124, 0.1855, 0.9911], ["O", 0.8076, 0.7155, 0.8346], ["Al", 0.8064, 0.6808, 0.0923], ["Al", 0.1127, 0.1761, 0.2703], ["O", 0.2994, 0.9836, 0.3763], ["O", 0.1021, 0.9982, 0.0034], ["O", 0.1618, 0.2381, 0.9636], ["O", 0.6527, 0.044, 0.6116], ["O", 0.8958, 0.393, 0.9826], ["Al", 0.5821, 0.6033, 0.1085], ["Nb", 0.9761, 0.4702, 0.6869], ["O", 0.9861, 0.2928, 0.5133], ["O", 0.5028, 0.705, 0.3345], ["O", 0.6706, 0.4413, 0.293], ["Al", 0.258, 0.6146, 0.8656], ["O", 0.4641, 0.7002, 0.086], ["O", 0.776, 0.2088, 0.4211], ["Al", 0.5272, 0.0125, 0.6994], ["Al", 0.6479, 0.7649, 0.3176], ["Al", 0.0511, 0.4102, 0.4311], ["O", 0.951, 0.6738, 0.0194], ["O", 0.5066, 0.4654, 0.1144], ["O", 0.1081, 0.5271, 0.3461], ["O", 0.7639, 0.9841, 0.8187], ["O", 0.5718, 0.2196, 0.251], ["O", 0.1367, 0.7147, 0.8535], ["O", 0.3952, 0.0333, 0.6109], ["Al", 0.2585, 0.0952, 0.6619], ["Al", 0.2478, 0.4955, 0.6272], ["O", 0.1852, 0.9876, 0.7547], ["Al", 0.0165, 0.1408, 0.5226], ["Al", 0.7178, 0.9641, 0.136], ["O", 0.2397, 0.7261, 0.4137], ["O", 0.5101, 0.2351, 0.484], ["O", 0.3927, 0.6798, 0.8165], ["Nb", 0.1469, 0.8979, 0.8811], ["O", 0.4408, 0.0168, 0.1374], ["O", 0.6724, 0.324, 0.0363], ["O", 0.1333, 0.695, 0.1899], ["O", 0.981, 0.5482, 0.8223], ["O", 0.8421, 0.8583, 0.6141], ["O", 0.4332, 0.7962, 0.5259], ["O", 0.9093, 0.1088, 0.6434], ["O", 0.6026, 0.6526, 0.6684], ["Al", 0.0293, 0.5974, 0.1276], ["Al", 0.4776, 0.8575, 0.1261], ["Al", 0.1098, 0.6821, 0.3474], ["Al", 0.9671, 0.3483, 0.1071], ["O", 0.7092, 0.5756, 0.0159], ["O", 0.6097, 0.8796, 0.2102], ["O", 0.8717, 0.3298, 0.2322], ["O", 0.6882, 0.6734, 0.1992], ["O", 0.1585, 0.1147, 0.553], ["O", 0.3535, 0.3763, 0.9039], ["O", 0.7418, 0.2295, 0.7963], ["Al", 0.4558, 0.3585, 0.564], ["Al", 0.9751, 0.697, 0.868], ["O", 0.4807, 0.4898, 0.4646], ["O", 0.7835, 0.0617, 0.2328], ["Al", 0.8659, 0.1745, 0.2884], ["Al", 0.6761, 0.3512, 0.7123], ["Al", 0.6327, 0.4999, 0.4404], ["Al", 0.7915, 0.9995, 0.6605], ["Nb", 0.8383, 0.7405, 0.498], ["Nb", 0.3819, 0.647, 0.4264], ["O", 0.8548, 0.5935, 0.6337], ["O", 0.3048, 0.3692, 0.5716]]}, "structure_after_r2scan": {"lattice_angstrom": [[11.29, -0.092, -0.084], [-0.092, 11.193, 0.225], [-0.084, 0.225, 11.307]], "sites_fractional": [["O", 0.5148, 0.109, 0.8289], ["Al", 0.4645, 0.7196, 0.6754], ["O", 0.144, 0.317, 0.3297], ["O", 0.5165, 0.3346, 0.7125], ["Al", 0.044, 0.1328, 0.999], ["O", 0.1941, 0.4892, 0.7737], ["Al", 0.4317, 0.2526, 0.8338], ["O", 0.916, 0.1403, 0.9061], ["O", 0.772, 0.8404, 0.3796], ["Al", 0.9091, 0.223, 0.7609], ["O", 0.082, 0.4538, 0.1251], ["O", 0.5116, 0.9096, 0.9776], ["O", 0.6838, 0.3856, 0.5462], ["Nb", 0.599, 0.1502, 0.4154], ["O", 0.2302, 0.115, 0.1894], ["O", 0.2889, 0.8276, 0.9558], ["O", 0.7901, 0.8458, 0.0442], ["O", 0.2743, 0.5798, 0.0182], ["Al", 0.7464, 0.4345, 0.9583], ["Al", 0.8212, 0.8592, 0.8904], ["O", 0.047, 0.3128, 0.7652], ["O", 0.6688, 0.0714, 0.022], ["O", 0.0001, 0.1172, 0.3665], ["O", 0.712, 0.4711, 0.8047], ["O", 0.0951, 0.5044, 0.5645], ["Al", 0.4353, 0.8011, 0.8993], ["Al", 0.8322, 0.3278, 0.5093], ["O", 0.8899, 0.5856, 0.2019], ["Al", 0.4028, 0.9471, 0.4833], ["Al", 0.6012, 0.3518, 0.175], ["O", 0.9899, 0.7314, 0.4236], ["Al", 0.5075, 0.0667, 0.996], ["O", 0.5332, 0.0028, 0.4064], ["Al", 0.3654, 0.4499, 0.0381], ["Al", 0.8273, 0.4666, 0.2831], ["O", 0.4947, 0.8584, 0.7574], ["O", 0.8897, 0.4537, 0.4239], ["Al", 0.2016, 0.3241, 0.8307], ["O", 0.8552, 0.3551, 0.6684], ["Al", 0.2944, 0.6871, 0.1423], ["O", 0.2939, 0.3523, 0.1418], ["O", 0.3177, 0.5663, 0.2566], ["O", 0.3513, 0.6109, 0.6026], ["Al", 0.7343, 0.617, 0.735], ["O", 0.7109, 0.6364, 0.4299], ["Al", 0.2846, 0.2134, 0.0722], ["O", 0.02, 0.1975, 0.1379], ["Al", 0.319, 0.9865, 0.2327], ["O", 0.2933, 0.2177, 0.759], ["Al", 0.7523, 0.1146, 0.9004], ["Al", 0.2047, 0.4427, 0.2401], ["O", 0.9747, 0.8609, 0.8589], ["O", 0.3345, 0.8326, 0.1906], ["O", 0.4142, 0.1945, 0.9914], ["O", 0.8089, 0.718, 0.8278], ["Al", 0.8056, 0.6807, 0.0898], ["Al", 0.1146, 0.1747, 0.2728], ["O", 0.2957, 0.9798, 0.3807], ["O", 0.1037, 0.9913, 0.011], ["O", 0.1654, 0.2321, 0.9624], ["O", 0.6462, 0.048, 0.6115], ["O", 0.8902, 0.3885, 0.9829], ["Al", 0.5808, 0.6072, 0.0977], ["Nb", 0.984, 0.4715, 0.6902], ["O", 0.9911, 0.2902, 0.5158], ["O", 0.5041, 0.7126, 0.3352], ["O", 0.6723, 0.4416, 0.293], ["Al", 0.2506, 0.6137, 0.8633], ["O", 0.4672, 0.709, 0.0638], ["O", 0.7771, 0.2009, 0.4249], ["Al", 0.525, 0.0103, 0.7094], ["Al", 0.6532, 0.7612, 0.3135], ["Al", 0.0534, 0.4103, 0.4301], ["O", 0.9493, 0.6744, 0.0149], ["O", 0.5026, 0.4697, 0.1144], ["O", 0.1053, 0.5279, 0.3372], ["O", 0.7592, 0.9815, 0.8141], ["O", 0.5761, 0.2225, 0.2655], ["O", 0.1303, 0.7123, 0.8423], ["O", 0.3947, 0.03, 0.6166], ["Al", 0.2627, 0.0938, 0.6686], ["Al", 0.2442, 0.4995, 0.6243], ["O", 0.204, 0.9857, 0.7736], ["Al", 0.0178, 0.1372, 0.5258], ["Al", 0.7249, 0.9644, 0.1324], ["O", 0.2413, 0.721, 0.4131], ["O", 0.4925, 0.2346, 0.4931], ["O", 0.3894, 0.6719, 0.8177], ["Nb", 0.1487, 0.8912, 0.8923], ["O", 0.4404, 0.0241, 0.1418], ["O", 0.6643, 0.3299, 0.0404], ["O", 0.1317, 0.702, 0.1837], ["O", 0.971, 0.5456, 0.8238], ["O", 0.8399, 0.863, 0.6052], ["O", 0.4356, 0.7974, 0.5304], ["O", 0.9062, 0.1096, 0.644], ["O", 0.604, 0.6557, 0.668], ["Al", 0.0276, 0.5993, 0.1272], ["Al", 0.479, 0.8651, 0.1281], ["Al", 0.1109, 0.6837, 0.343], ["Al", 0.9664, 0.3457, 0.1067], ["O", 0.7076, 0.5791, 0.0092], ["O", 0.6141, 0.882, 0.2071], ["O", 0.8739, 0.3256, 0.2333], ["O", 0.6843, 0.6729, 0.1929], ["O", 0.1562, 0.1038, 0.564], ["O", 0.35, 0.3849, 0.8983], ["O", 0.7426, 0.2275, 0.7919], ["Al", 0.4479, 0.3627, 0.5649], ["Al", 0.9716, 0.6968, 0.8621], ["O", 0.4847, 0.4912, 0.4643], ["O", 0.807, 0.0561, 0.2175], ["Al", 0.8647, 0.1691, 0.2933], ["Al", 0.6768, 0.3525, 0.7099], ["Al", 0.6368, 0.4979, 0.4376], ["Al", 0.7872, 0.9991, 0.6562], ["Nb", 0.844, 0.7431, 0.4936], ["Nb", 0.3863, 0.6504, 0.4286], ["O", 0.8577, 0.5988, 0.6288], ["O", 0.297, 0.3747, 0.5671]]}, "run_times": ["r²SCAN and HSE06 on the channel in our DFT code, 2 runs (3 to 12 atoms): 8 to 30 s each on 16 vCPUs (AMD EPYC, Intel Xeon).", "melt and quench of the film with PET-MAD, 16 runs (142 atoms): 1,192 to 1,710 s each on 4 vCPUs (Intel Xeon).", "relaxation of the sheet on the film with PET-MAD and D3, 16 runs (178 atoms): 500 to 867 s each on 4 vCPUs (AMD EPYC).", "r²SCAN+rVV10 relaxation of the stack in our DFT code, 16 runs (178 atoms): 46 to 135 s each on 16 vCPUs (AMD EPYC, Intel Xeon).", "melt, quench and vibrations of the glass with PET-MAD, on its energy's gradient, 6 runs (120 atoms): 4,209 to 6,207 s each on 4 vCPUs (AMD EPYC).", "r²SCAN relaxation of the glass in our DFT code, 6 runs (120 atoms): 85 to 287 s each on 16 vCPUs (AMD EPYC, Intel Xeon).", "levels of the glass in our DFT code, once with HSE06 and twice with dielectric-dependent PBE0, 6 runs (120 atoms): 135 to 245 s each on 16 vCPUs (AMD EPYC)."]}